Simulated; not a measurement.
{"defect": "a vacancy of O", "place": "1.5 Å into the amorphous GeO₂ from interface 1, Ge(001) under GeO₂", "stack": "GeO₂ on Ge(001)", "series": ["the O vacancy in a stack of GeO₂ on Ge(001), by its depth at interface 1, Ge(001) under GeO₂"], "model": "The clean cell has 193 atoms and is 11.4 × 11.4 Å in the plane. It repeats 18 Å of Ge and 11 Å of amorphous GeO₂, with no vacuum. In the plane the Ge has r²SCAN's lattice constant (a = 5.677 Å). The film is one small, fully bonded network of about 3.6 g/cm³, which stands in for the glass. The channel's atoms with one, two and three bonds to O number 4, 4 and 0 at interface 1, and 1, 4 and 3 at interface 2. The cell is one of 48 networks that were annealed by switching bonds under a model of springs, with six H atoms on chosen sorts of site. The learned potential PET-MAD relaxed the lowest, and r²SCAN chose among eight for a low energy, a clean gap, a small field in the channel and a usual density. The cell was aged until 47 anneals and pushes with PET-MAD proposed nothing that r²SCAN put 0.01 eV lower. r²SCAN then relaxed its atoms and its period. A real interface has many local structures, and this is only one.", "method": "Plane-wave PAW DFT in our DFT code, with waves that fade out about a cutoff of 510 eV and end at 561, the one k-point (¼, ¼, ¼) and 0.01 eV of Gaussian smearing. The meta-GGA r²SCAN and the screened hybrid HSE06 each relaxed all the atoms, at a fixed lattice. The learned potential PET-MAD, which knows no charge, relaxed 48 starts near this site and proposed 14 forms. Rough neutral single points, and then the relaxed states' orbitals, suggested which charges could be stable with the Fermi level between about -1.6 and 1.7 eV on HSE06's scale below. No charge past ±4 was tried, nor past ±2 in a cell that differs from the clean one only by an O atom or an added H. r²SCAN relaxed the likeliest forms, and some that were built by rule, with the charge +2 or 0. In each charge that it held, it also relaxed any new form among the lowest two that another learned potential found from those forms and 32 or more distortions. That search had two rounds, whose starts and forms are counted together, repeats included. The second had more and other distortions, and handed up to twice as many forms to r²SCAN. HSE06 relaxed the lowest of them and further starts, with the charge 0. Each charge's lowest state was then solved again, in every functional, with a free spin and a search for lower electronic states. A charge counts only if it stays at the defect. Its periodic images are removed by this study's own solution of Komsa and Pasquarello's model, with a Gaussian charge and a fitted dipole between layers of calculated permittivity, lined up at the far atoms. As a check, HSE06 relaxed each state again in a cell of twice the area, without that search. A layer's band edges are calculated apart, in the same functional on a k-mesh, and lined up by the potential at its inner atoms. They are the bulk material's, and lack a thin layer's confinement, though a monolayer's are those of the lone sheet. A crystal's have r²SCAN's shift from spin–orbit coupling, which nothing else has, and a glass's lie in the tails of its bands. No energy has vibrations or temperature.", "known_errors": "Against 10 measured levels of dangling bonds at Si and SiC under SiO₂, HSE06 was 0.58 eV off on average (28% of the gap). That failed our check, as it did no better between like cases than predicting no change. On Si its +1/0 levels were on average 0.31 eV too low (28%), and its 0/−1 levels 0.13 eV too high (12%). On SiC those of a C adatom over a second-layer C, which may not be the measured centre, were 2.01 eV too high (62%). Against 46 measured levels of main-group defects in bulk crystals, placed in the middle of such stacks' channels, HSE06 gave a value for 43, and was 0.13 eV off on average (7% of the gap). That missed our marks, but beat predicting no change between like cases. Against 24 measured levels of transition metals placed likewise, HSE06 was 0.18 eV off on average (13% of the gap). That passed our check. Against 9 measured levels in insulators, which are less surely assigned, HSE06 gave a value for 7, and was 0.54 eV off on average (8% of the insulator's calculated gap), mostly too low. That missed our marks, but beat predicting no change between like cases. Against 36 measured valence offsets at insulators, HSE06 was 0.73 eV off on average (36% of their size), mostly too low. That missed our marks, but beat predicting no change between like cases. HSE06's isotropic hyperfine couplings were a median of 22% from 9 measured ones. That missed our marks, but beat predicting no change between like cases. This stack's HSE06 barrier for holes from Ge into amorphous GeO₂, as a mean over its interfaces, is 0.64 eV (16%) under the median of 3 laboratories' measurements, which span 0.9 eV. A 4×4 k-mesh moved r²SCAN's formation energies of seven defects by up to 0.03 eV (about 1%) in a stack on Si that is 12 Å wide, and a Si vacancy's by 0.18 eV (about 5%) in one of 11 Å. The search for forms had one round unless the method says two, and it can miss a lower one, above all in a glass. After one round, a harder search put some charge over 0.1 eV lower in r²SCAN in 18 of 70 random defects, by 0.55 eV on average (19% of those formation energies) and up to 1.3. After two, a third round did so in 8 of 50 others, by 0.47 eV on average (23% of those formation energies) and up to 1.0. A state with fewer than two unpaired electrons had our DFT code's light search for lower electronic states, and its standard one lowered none of 180 such states. In 139 defects, VASP's r²SCAN levels on the same structures differed by 0.02 eV on average (0.8% of the first layer's HSE06 gap).", "notes": ["Other charges were tried only in r²SCAN, which gave none that HSE06 took up. This cell can't show a shallow level.", "The defect may have further levels in its own layer's wider gap, since a charge whose orbital lies in the bands of Ge can't be kept on it here."], "conventions": "Edges, levels and orbitals count from each functional's own valence edge of Ge, where that layer comes nearest to the defect. A formation energy has the Fermi level there, and exchanges atoms with O₂ molecules. Atoms keep their numbers in the clean stack. The near atoms' places count from the defect's centre, with z across the layers. Each is at its periodic image nearest that, so a bond may cross the cell's edge. An IAO charge is an atom's charge in our DFT code's intrinsic atomic orbitals.", "the_site_in_the_clean_stack_in_HSE06": {"atoms": [{"atom": "O134", "bonds_angstrom": ["Ge 1.729", "Ge 1.767"], "bond_angles_degrees": [134.2], "iao_charge": -0.83}], "distances_between_its_neighbours_angstrom": [3.22]}, "band_edges_eV": {"HSE06": {"Ge": {"valence": 0.0, "conduction": 0.67}, "amorphous GeO₂": {"valence": -3.51, "conduction": 1.68}}, "HISS": {"Ge": {"valence": 0.0, "conduction": 0.93}, "amorphous GeO₂": {"valence": -4.01, "conduction": 2.27}}, "TASK": {"Ge": {"valence": 0.0, "conduction": 0.73}, "amorphous GeO₂": {"valence": -3.09, "conduction": 2.14}}, "r²SCAN": {"Ge": {"valence": 0.0, "conduction": 0.26}, "amorphous GeO₂": {"valence": -2.84, "conduction": 1.1}}, "G₀W₀ from HSE06, in the bulk crystal, on HSE06's scale, with no like correction to the defect's levels": {"known_error": "G₀W₀'s edges aren't shown to be better than the hybrids'.", "Ge": {"valence": -0.51, "conduction": 0.27}}}, "lowest held charges as the Fermi level rises through the gap of Ge": {"HSE06": ["0"], "HISS": ["0"], "TASK": ["0"], "r²SCAN": ["0"]}, "charge_states": [{"charge": "0", "formation_energy_eV": {"HSE06": 2.8, "HISS": 3.07, "r²SCAN": 2.91}, "in_HSE06": {"net_spin_moment_mu_B": 0, "atoms": [{"atom": "Ge118", "bonds_angstrom": {"O135": 1.754, "O172": 1.755, "O139": 1.766, "Ge97": 2.506}, "bond_angles_degrees": [102.0, 105.3, 105.7, 106.3, 107.9, 128.4], "iao_charge": 1.29, "iao_charge_in_the_clean_stack": 1.67}, {"atom": "Ge97", "bonds_angstrom": {"O183": 1.786, "Ge93": 2.471, "Ge92": 2.486, "Ge118": 2.506}, "bond_angles_degrees": [93.3, 105.1, 108.1, 109.1, 116.6, 124.5], "iao_charge": 0.46, "iao_charge_in_the_clean_stack": 0.93}], "distances_across_the_defect_angstrom": {"Ge118–Ge97": 2.51}, "new_bonds_angstrom": {"Ge97–Ge118": 2.51}, "largest_move_of_a_host_atom_angstrom": {"within 5 Å": 0.47, "beyond": 0.25}, "included_correction_for_periodic_images_eV": 0.0, "near_atoms_angstrom": {"Ge118": [0.14, 0.19, 1.37], "Ge97": [0.67, -1.23, -0.62], "O135": [-1.02, 1.49, 1.5], "O139": [1.69, 0.84, 1.92], "O172": [-0.38, -1.01, 2.54], "O183": [1.59, -2.43, 0.34], "Ge93": [1.97, 0.11, -2.25], "O158": [-1.41, 2.65, -0.97], "O141": [-2.85, -1.34, 0.47], "Ge92": [-1.0, -2.57, -1.89], "Ge115": [-1.31, 3.03, 0.74], "H98": [2.9, 1.01, -1.44], "Ge82": [0.54, 1.57, -3.62], "O145": [-1.86, -3.6, -0.65], "Ge90": [-0.64, 3.35, -2.4], "Ge124": [0.49, -1.7, 3.87], "Ge112": [2.62, 2.04, 2.76]}}, "change of HSE06's formation energy in a cell of twice the area, eV": 0.0, "higher_forms_without_the_electronic_search": {"r²SCAN": [{"eV_higher": 1.37, "net_spin_moment_mu_B": 0, "new_bonds_angstrom": {"O105–Ge118": 1.95}}]}}], "to_add_to_HSE06's_formation_energies_eV": {"with O from amorphous GeO₂ that is in equilibrium with the element Ge": -2.42}, "charges_tried_and_not_held": {"r²SCAN": {"+2": "a hole lay in the stack's own filled states, wholly or in part"}}, "agreement_of_the_functionals": {"formation_energies_of_one_sign": "1 of 1"}, "run_times": ["r²SCAN relaxation in our DFT code, 7 runs (192 to 193 atoms): 116 to 262 s each on 16 vCPUs (AMD EPYC).", "search of the defect's forms with the learned potential PET-MAD, 2 runs (192 atoms): 188 to 227 s each on 16 vCPUs (AMD EPYC).", "r²SCAN single point with a search for lower states in our DFT code, 2 runs (192 to 193 atoms): 159 to 184 s each on 16 vCPUs (AMD EPYC).", "r²SCAN rough single points on the proposed forms in our DFT code, 2 runs (192 atoms): 80 to 112 s each on 16 vCPUs (AMD EPYC).", "r²SCAN relaxation in our DFT code, 3 runs (192 atoms): 17 to 19 s each on one H200.", "relaxations with a learned potential, and not DFT, 2 runs (192 atoms): 4 to 9 s each on one shared H100.", "HSE06 relaxation in our DFT code (193 atoms): 317 s on 32 vCPUs (AMD EPYC).", "HSE06 single point with a search for lower states in our DFT code, 2 runs (192 to 193 atoms): 46 to 48 s each on one H200.", "HSE06 relaxation in our DFT code, 3 runs (192 to 386 atoms): 25 to 55 s each on one H200.", "HISS single point with a search for lower states in our DFT code, 2 runs (192 to 193 atoms): 60 to 72 s each on one H200.", "TASK single point with a search for lower states in our DFT code, 2 runs (192 to 193 atoms): 150 to 209 s each on 16 vCPUs (AMD EPYC)."]}